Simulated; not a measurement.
{"material": "Pm-3m Pd₃Sn(110) on Pbcn V₂C(010)", "family": "joints between two conductors", "design": {"substrate": "V2C", "film": "Pd3Sn", "fit": 1}, "method": "One abrupt interface between two stoichiometric slabs in vacuum, at 0 K, with the film strained to the substrate. Each crystal was relaxed beforehand in r²SCAN+rVV10 in VASP. The learned potential PET-MAD ranked its faces and endings, and with D3 chose the arrangement, and but for a ferromagnet set the film's thinning and inner displacements and each slab's far face, which DFT holds as they are. r²SCAN+rVV10 in our DFT code (PAW, 480 eV, dipole correction) relaxed up to 6 Å on each side of the interface, and the same atoms of each slab alone, for up to three pairs of endings. The values are those of the pair with the highest work of separation less what its two cuts cost in the potential.", "check_against_measurements": {"summary": "The works were compared with published values for 30 pairs. The 6 pairs of solid elements, whose values rest on estimated surface energies, were 0.27 J/m² off (root mean square), but the 24 of a metal on a carbide, nitride or boride, mostly measured as liquid drops and then raised by 28% (the median by which the solid metals' calculated surface energies exceed their liquids' measured surface tensions), were 1.3 J/m² too high on average, and their differences hardly beat predicting none (1.15 against 1.26 J/m²). The work functions of 41 faces, nearly all of elements, were 0.31 eV off, and 0.11 eV too low on average. Works between other compounds, and the distance, are unchecked. About a fifth of the library was added after this comparison: most of its magnets, ordered alloys and semimetals, every crystal of over 24 atoms, and those with Pr, Nd or a noble gas.", "properties": {"work of separation": {"bar": "missed, with an error in a change of 1.18 J/m², against a bar of 0.45 and 1.44 for predicting no change", "least_change_taken_as_resolved": "1.45 J/m²"}, "contact potential": {"bar": "missed, with an error in a change of 0.41 eV, against a bar of 0.30 and 0.82 for predicting no change", "least_change_taken_as_resolved": "0.45 eV"}}}, "known_limit": "Where a line on other endings gives only their values, their warnings weren't printed. Such an ending may have a field, charge in its bands, next to no gap or rearranged atoms, as about half of those in a test of junctions did.", "warnings": ["Nothing tests whether the two crystals would react, or whether this interface could be grown. Other faces, endings or oxygen contents can give very different values."], "caution": "Some of these results are doubtful; see the notes after them.", "substrate": {"formula": "V2C", "space_group": "Pbcn", "lattice_lengths_A": [4.504, 5.737, 4.997], "face": "(010)", "cells_in_the_ending": 1, "outer_planes_before_relaxing": "V₂C, V₂C at 1.4 Å, V₂C at 2.9 Å", "bare_work_function_eV": 3.64}, "film": {"formula": "Pd3Sn", "space_group": "Pm-3m", "lattice_lengths_A": [3.993, 3.993, 3.993], "face": "(110)", "cells_in_the_ending": 1, "outer_planes_before_relaxing": "Pd₂, PdSn at 1.4 Å, Pd₂ at 2.8 Å", "bare_work_function_eV": 4.3}, "fit": "4 cells of Pd₃Sn(110) on 4 of V₂C(010), with [1-11] along [10-1], in 90.0 Å² and 200 atoms; the film is strained by +4.2% and −4.2% in the plane and +0.5% along its normal", "values": {"work_of_separation_J_per_m2": 3.77, "shortest_distance_across_A": 2.04, "contact_potential_eV": 0.67}, "standard_errors": {"work_of_separation_J_per_m2": 0.03, "contact_potential_eV": 0.06}, "definitions": {"work_of_separation_J_per_m2": "The energy to part the interface into two relaxed slabs, with the film still strained.", "shortest_distance_across_A": "The shortest distance between an atom of the substrate and one of the film.", "contact_potential_eV": "The film's work function less the substrate's, on the bare faces that join.", "standard_errors": "Rough allowances for tied endings, a field in a slab or charge in r²SCAN's bands. They aren't statistical, and leave out the method's own error."}, "search": ["the learned potential PET-MAD, with D3's dispersion, relaxed 48 placings of 6 pairs of endings, and has a work of separation of 3.93 J/m² for this one", "V₂C ends, before relaxing and in one cell of its face, in V₂C, V₂C at 1.4 Å, V₂C at 2.9 Å", "Pd₃Sn ends, before relaxing and in one cell of its face, in Pd₂, PdSn at 1.4 Å, Pd₂ at 2.8 Å"], "other_endings": ["in the same DFT with V₂C ending in V₂C, V₂C at 1.5 Å, V₂C at 2.9 Å, which ranks 0.01 J/m² behind: contact potential +0.54 eV and work of separation 3.70 J/m²", "in the same DFT with Pd₃Sn ending in Pd, PdSn at 1.4 Å, Pd₂ at 2.8 Å, which ranks 0.24 J/m² behind: contact potential +0.58 eV and work of separation 3.70 J/m²", "another pair of endings ties with the first, in this ranking or in the potential's alone, so its values could have come first"], "bonding": "shortest distance across 2.04 Å (Pd–C, the film's atom first); contacts within 1.17 times their covalent radii and 0.7 Å of both atoms' shortest: Pd–C 6.7 per nm² at 2.04–2.19 Å, Pd–V 20.0 per nm² at 2.31–3.12 Å, Sn–V 3.3 per nm² at 3.12–3.34 Å", "structure": {"cell_A": [[4.504, 4.997, 0.0], [-9.007, 9.994, 0.0], [0.0, 0.0, 40.32]], "symbols": "C V V V V C C V V V V C C V V V V C C V V V V C C V V V V C C V V V V C C V V V V C C V V V V C C V V V V C C V V V V C C V V V V C C V V V V C C V V V V C C V V V V C C V V V V C C V V V V C C V V V V C C V V V V C C V V V V C C V V V V C Pd Sn Pd Pd Pd Sn Pd Pd Pd Sn Pd Pd Pd Sn Pd Pd Pd Sn Pd Pd Pd Sn Pd Pd Pd Sn Pd Pd Pd Sn Pd Pd Pd Sn Pd Pd Pd Sn Pd Pd Pd Sn Pd Pd Pd Sn Pd Pd Pd Sn Pd Pd Pd Sn Pd Pd Pd Sn Pd Pd Pd Sn Pd Pd Pd Sn Pd Pd Pd Sn Pd Pd Pd Sn Pd Pd Pd Sn Pd Pd", "substrate_atoms": 120, "positions_from_the_learned_potential_A": [[-4.5, 6.24, 6.56], [-3.38, 9.69, 6.69], [-1.12, 7.79, 6.69], [-1.23, 5.34, 7.9], [-3.28, 7.15, 7.9], [-4.5, 8.74, 7.98], [-2.25, 6.24, 9.42], [-1.09, 7.86, 9.46], [-3.42, 9.62, 9.46], [-3.4, 7.12, 10.79], [-1.1, 5.37, 10.8], [-2.25, 8.74, 10.84], [-4.5, 6.25, 12.26], [-3.34, 9.62, 12.31], [-1.16, 7.87, 12.31], [-1.16, 5.38, 13.65], [-3.34, 7.12, 13.65], [-4.5, 8.74, 13.7], [-2.26, 6.24, 15.1], [-1.12, 7.87, 15.13], [-3.41, 9.64, 15.15], [-3.44, 7.12, 16.47], [-1.09, 5.36, 16.46], [-2.26, 8.74, 16.51], [-4.52, 6.21, 17.98], [-3.3, 9.72, 17.94], [-1.15, 7.85, 17.95], [-1.19, 5.45, 19.29], [-3.31, 7.22, 19.15], [-4.5, 8.76, 19.25], [-4.5, 11.24, 6.56], [-7.89, 9.69, 6.69], [-5.63, 7.79, 6.69], [-1.23, 10.34, 7.9], [-3.28, 12.14, 7.9], [-4.5, 13.74, 7.98], [-2.25, 11.24, 9.42], [-5.59, 7.86, 9.46], [-7.92, 9.62, 9.46], [-3.4, 12.12, 10.79], [-1.1, 10.37, 10.8], [-6.76, 8.74, 10.84], [-4.5, 11.24, 12.26], [-7.85, 9.62, 12.31], [-5.67, 7.87, 12.31], [-1.16, 10.37, 13.65], [-3.34, 12.11, 13.65], [-4.5, 13.74, 13.7], [-2.26, 11.26, 15.12], [-5.61, 7.89, 15.18], [-7.91, 9.62, 15.19], [-3.43, 12.15, 16.53], [-1.08, 10.36, 16.48], [-6.76, 8.76, 16.59], [-4.53, 11.32, 18.03], [-7.82, 9.66, 18.08], [-5.77, 7.79, 18.1], [-1.07, 10.15, 19.28], [-3.41, 12.19, 19.45], [-4.53, 13.79, 19.47], [0.0, 1.25, 6.56], [1.12, 4.7, 6.69], [-5.63, 12.79, 6.69], [-5.73, 10.34, 7.9], [1.23, 2.15, 7.9], [0.0, 3.74, 7.98], [-6.76, 11.24, 9.42], [-5.59, 12.86, 9.46], [1.09, 4.63, 9.46], [1.1, 2.12, 10.79], [-5.6, 10.37, 10.8], [2.25, 3.75, 10.84], [0.0, 1.25, 12.26], [1.16, 4.62, 12.31], [-5.67, 12.87, 12.31], [-5.67, 10.37, 13.65], [1.16, 2.12, 13.65], [-0.0, 3.75, 13.7], [-6.76, 11.25, 15.13], [-5.6, 12.87, 15.18], [1.12, 4.61, 15.16], [1.1, 2.13, 16.54], [-5.61, 10.38, 16.54], [2.27, 3.74, 16.57], [0.02, 1.28, 18.04], [1.18, 4.63, 18.0], [-5.75, 12.89, 18.15], [-5.6, 10.34, 19.34], [1.11, 2.22, 19.43], [-0.09, 3.79, 19.33], [0.0, 6.24, 6.56], [-3.38, 4.7, 6.69], [-1.12, 2.79, 6.69], [3.28, 5.34, 7.9], [1.23, 7.15, 7.9], [0.0, 8.74, 7.98], [2.25, 6.24, 9.42], [-1.09, 2.86, 9.46], [-3.42, 4.63, 9.46], [1.1, 7.12, 10.79], [3.4, 5.37, 10.8], [-2.25, 3.75, 10.84], [0.0, 6.25, 12.26], [-3.34, 4.62, 12.31], [-1.16, 2.88, 12.31], [3.34, 5.38, 13.65], [1.16, 7.12, 13.65], [-0.0, 8.74, 13.7], [2.27, 6.23, 15.11], [-1.08, 2.86, 15.15], [-3.41, 4.62, 15.15], [1.1, 7.12, 16.45], [3.42, 5.37, 16.56], [-2.25, 3.74, 16.51], [-0.01, 6.22, 17.9], [-3.26, 4.64, 18.02], [-1.19, 2.86, 18.0], [3.4, 5.45, 19.45], [1.21, 7.07, 19.14], [0.1, 8.66, 19.33], [2.16, 6.03, 33.75], [0.48, 1.66, 33.76], [1.3, 3.84, 32.45], [-1.47, 3.22, 32.45], [0.48, 1.66, 30.99], [2.17, 6.03, 31.0], [-1.49, 3.22, 29.6], [1.33, 3.84, 29.6], [2.17, 6.03, 28.17], [0.48, 1.66, 28.17], [1.32, 3.84, 26.76], [-1.49, 3.22, 26.76], [0.47, 1.66, 25.29], [2.18, 6.0, 25.33], [-1.47, 3.24, 23.92], [1.35, 3.82, 23.74], [2.32, 6.08, 22.53], [0.47, 1.71, 22.4], [1.04, 4.76, 20.73], [-1.43, 3.08, 20.85], [-3.46, 4.78, 33.75], [-0.65, 5.41, 33.76], [0.18, 7.59, 32.45], [-2.6, 6.97, 32.45], [-0.65, 5.4, 30.99], [-3.46, 4.78, 31.0], [-2.62, 6.97, 29.6], [0.2, 7.59, 29.6], [-3.46, 4.78, 28.17], [-0.65, 5.4, 28.17], [0.2, 7.59, 26.76], [-2.62, 6.97, 26.76], [-0.61, 5.39, 25.36], [-3.46, 4.77, 25.35], [-2.65, 6.96, 24.04], [0.23, 7.56, 23.97], [-3.46, 4.78, 22.53], [-0.75, 5.39, 22.58], [0.13, 7.6, 21.25], [-2.59, 6.99, 21.34], [-4.59, 8.53, 33.75], [-1.78, 9.15, 33.76], [-5.45, 6.34, 32.45], [-3.73, 10.71, 32.45], [-1.77, 9.15, 30.99], [-4.59, 8.53, 31.0], [-3.74, 10.71, 29.6], [-5.43, 6.34, 29.6], [-4.59, 8.53, 28.17], [-1.77, 9.15, 28.17], [-5.43, 6.34, 26.76], [-3.74, 10.71, 26.76], [-1.76, 9.16, 25.37], [-4.63, 8.53, 25.39], [-3.8, 10.73, 24.01], [-5.46, 6.4, 23.95], [-4.56, 8.58, 22.64], [-1.65, 9.22, 22.63], [-5.61, 6.67, 21.16], [-3.24, 9.77, 20.62], [-5.72, 12.27, 33.75], [-2.9, 12.9, 33.76], [-6.58, 10.09, 32.45], [-4.85, 14.46, 32.45], [-2.9, 12.9, 30.99], [-5.71, 12.28, 31.0], [-4.87, 14.46, 29.6], [-6.56, 10.09, 29.6], [-5.72, 12.27, 28.17], [-2.9, 12.9, 28.17], [-6.56, 10.09, 26.76], [-4.87, 14.46, 26.76], [-2.92, 12.93, 25.36], [-5.77, 12.26, 25.29], [-4.89, 14.38, 23.88], [-6.66, 10.1, 23.82], [-5.38, 11.09, 21.7], [-3.12, 12.76, 22.54], [-7.64, 9.78, 20.85], [-5.66, 13.62, 21.34]], "relaxed_positions_A": [[-4.5, 6.24, 6.56], [-3.38, 9.69, 6.69], [-1.12, 7.79, 6.69], [-1.23, 5.34, 7.9], [-3.28, 7.15, 7.9], [-4.5, 8.74, 7.98], [-2.25, 6.24, 9.42], [-1.09, 7.86, 9.46], [-3.42, 9.62, 9.46], [-3.4, 7.12, 10.79], [-1.1, 5.37, 10.8], [-2.25, 8.74, 10.84], [-4.5, 6.25, 12.26], [-3.34, 9.62, 12.31], [-1.16, 7.87, 12.31], [-1.16, 5.38, 13.65], [-3.34, 7.12, 13.65], [-4.5, 8.74, 13.7], [-2.26, 6.24, 15.12], [-1.11, 7.87, 15.15], [-3.42, 9.64, 15.16], [-3.44, 7.12, 16.47], [-1.09, 5.35, 16.47], [-2.26, 8.73, 16.52], [-4.52, 6.21, 17.96], [-3.3, 9.7, 17.96], [-1.18, 7.82, 17.99], [-1.19, 5.46, 19.33], [-3.38, 7.15, 19.24], [-4.49, 8.76, 19.25], [-4.5, 11.24, 6.56], [-7.89, 9.69, 6.69], [-5.63, 7.79, 6.69], [-1.23, 10.34, 7.9], [-3.28, 12.14, 7.9], [-4.5, 13.74, 7.98], [-2.25, 11.24, 9.42], [-5.59, 7.86, 9.46], [-7.92, 9.62, 9.46], [-3.4, 12.12, 10.79], [-1.1, 10.37, 10.8], [-6.76, 8.74, 10.84], [-4.5, 11.24, 12.26], [-7.85, 9.62, 12.31], [-5.67, 7.87, 12.31], [-1.16, 10.37, 13.65], [-3.34, 12.11, 13.65], [-4.5, 13.74, 13.7], [-2.26, 11.26, 15.13], [-5.61, 7.9, 15.19], [-7.92, 9.62, 15.2], [-3.43, 12.14, 16.54], [-1.1, 10.36, 16.48], [-6.76, 8.76, 16.6], [-4.51, 11.31, 18.05], [-7.81, 9.65, 18.11], [-5.77, 7.78, 18.11], [-1.06, 10.21, 19.29], [-3.42, 12.14, 19.48], [-4.5, 13.79, 19.51], [0.0, 1.25, 6.56], [1.12, 4.7, 6.69], [-5.63, 12.79, 6.69], [-5.73, 10.34, 7.9], [1.23, 2.15, 7.9], [0.0, 3.74, 7.98], [-6.76, 11.24, 9.42], [-5.59, 12.86, 9.46], [1.09, 4.63, 9.46], [1.1, 2.12, 10.79], [-5.6, 10.37, 10.8], [2.25, 3.75, 10.84], [0.0, 1.25, 12.26], [1.16, 4.62, 12.31], [-5.67, 12.87, 12.31], [-5.67, 10.37, 13.65], [1.16, 2.12, 13.65], [0.0, 3.75, 13.7], [-6.75, 11.25, 15.15], [-5.59, 12.87, 15.2], [1.11, 4.59, 15.18], [1.1, 2.12, 16.56], [-5.59, 10.39, 16.55], [2.27, 3.74, 16.59], [0.02, 1.27, 18.08], [1.18, 4.61, 18.04], [-5.72, 12.89, 18.17], [-5.62, 10.35, 19.37], [1.12, 2.2, 19.46], [-0.11, 3.78, 19.39], [0.0, 6.24, 6.56], [-3.38, 4.7, 6.69], [-1.12, 2.79, 6.69], [3.28, 5.34, 7.9], [1.23, 7.15, 7.9], [0.0, 8.74, 7.98], [2.25, 6.24, 9.42], [-1.09, 2.86, 9.46], [-3.42, 4.63, 9.46], [1.1, 7.12, 10.79], [3.4, 5.37, 10.8], [-2.25, 3.75, 10.84], [0.0, 6.25, 12.26], [-3.34, 4.62, 12.31], [-1.16, 2.88, 12.31], [3.34, 5.38, 13.65], [1.16, 7.12, 13.65], [0.0, 8.74, 13.7], [2.27, 6.23, 15.13], [-1.07, 2.85, 15.17], [-3.41, 4.61, 15.16], [1.09, 7.11, 16.47], [3.42, 5.38, 16.56], [-2.24, 3.73, 16.52], [-0.01, 6.2, 17.93], [-3.26, 4.65, 18.03], [-1.2, 2.86, 18.03], [3.37, 5.43, 19.46], [1.22, 7.06, 19.17], [0.08, 8.66, 19.3], [2.17, 6.05, 33.81], [0.48, 1.68, 33.82], [1.31, 3.87, 32.51], [-1.47, 3.24, 32.51], [0.48, 1.68, 31.05], [2.17, 6.05, 31.06], [-1.49, 3.24, 29.66], [1.33, 3.87, 29.66], [2.17, 6.05, 28.23], [0.48, 1.68, 28.23], [1.33, 3.87, 26.82], [-1.49, 3.24, 26.82], [0.46, 1.68, 25.33], [2.18, 6.02, 25.39], [-1.49, 3.27, 23.97], [1.33, 3.83, 23.77], [2.31, 6.09, 22.58], [0.47, 1.7, 22.47], [1.04, 4.75, 20.77], [-1.46, 3.04, 20.87], [-3.46, 4.8, 33.81], [-0.65, 5.43, 33.82], [0.18, 7.62, 32.51], [-2.6, 6.99, 32.51], [-0.64, 5.43, 31.05], [-3.46, 4.8, 31.06], [-2.61, 6.99, 29.66], [0.2, 7.61, 29.66], [-3.46, 4.8, 28.23], [-0.64, 5.43, 28.23], [0.2, 7.61, 26.82], [-2.62, 6.99, 26.82], [-0.61, 5.42, 25.41], [-3.45, 4.79, 25.41], [-2.64, 6.99, 24.09], [0.21, 7.61, 23.99], [-3.46, 4.82, 22.55], [-0.73, 5.41, 22.64], [0.12, 7.65, 21.24], [-2.54, 7.01, 21.39], [-4.59, 8.55, 33.81], [-1.77, 9.18, 33.82], [-5.45, 6.37, 32.51], [-3.72, 10.74, 32.51], [-1.77, 9.18, 31.05], [-4.58, 8.55, 31.06], [-3.74, 10.74, 29.66], [-5.43, 6.36, 29.66], [-4.59, 8.55, 28.23], [-1.77, 9.18, 28.23], [-5.43, 6.36, 26.82], [-3.74, 10.74, 26.82], [-1.76, 9.18, 25.43], [-4.62, 8.57, 25.46], [-3.82, 10.77, 24.06], [-5.44, 6.41, 24.03], [-4.57, 8.61, 22.7], [-1.69, 9.27, 22.71], [-5.56, 6.64, 21.2], [-3.23, 9.73, 20.64], [-5.71, 12.3, 33.81], [-2.9, 12.92, 33.82], [-6.58, 10.11, 32.51], [-4.85, 14.49, 32.51], [-2.9, 12.92, 31.05], [-5.71, 12.3, 31.06], [-4.87, 14.49, 29.66], [-6.55, 10.11, 29.66], [-5.71, 12.3, 28.23], [-2.9, 12.92, 28.23], [-6.56, 10.11, 26.82], [-4.87, 14.48, 26.82], [-2.92, 12.96, 25.4], [-5.79, 12.29, 25.38], [-4.9, 14.38, 23.92], [-6.66, 10.14, 23.85], [-5.37, 11.12, 21.7], [-3.03, 12.78, 22.61], [-7.62, 9.79, 20.88], [-5.62, 13.66, 21.36]], "largest_force_eV_per_A": 0.071}, "notes_on_the_results": {"warnings": ["The interface has rearranged, moving an atom of Pd in Pd₃Sn by 1.5 Å. The work includes that, and another search could end elsewhere."]}, "run_times": ["structure search with the learned potential PET-MAD and D3 (200 atoms): 495 s on 16 vCPUs (AMD EPYC).", "r²SCAN+rVV10 relaxation of a slab in our DFT code, 7 runs (80 to 200 atoms): 110 to 2,152 s each on 16 vCPUs (AMD EPYC, Intel Xeon).", "r²SCAN+rVV10 single point of a slab in our DFT code, 3 runs (200 atoms): 511 to 661 s each on 60 vCPUs (AMD EPYC).", "r²SCAN+rVV10 single point of a slab in our DFT code, 4 runs (80 to 120 atoms): 245 to 408 s each on 16 vCPUs (AMD EPYC, Intel Xeon)."]}